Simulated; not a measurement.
{"formula": "Mn2RhS4", "space_group": "C2/m", "property": "band gap", "method": {"name": "HSE06, without phonons or spin–orbit coupling", "program": "dft", "known_error": "In our tests HSE06 left no gap in two magnets that are measured to have one of about 1 eV or more."}, "notes": ["The calculation keeps the crystal's symmetry, so it could miss a gap that needs orbitals or charges to order, or atoms to pair.", "The remaining notes are on the crystal's structure and ground state.", "Without a U, r²SCAN can turn an insulating sulfide or selenide with moments into a metal, as r²SCAN did GaV₄S₈ in our tests, though most such metals had no gap in HSE06 either.", "r²SCAN can give a metal moments that are too large, or that the real one lacks, and can choose the wrong order."], "caution": "The crystal's structure or ground state is in some doubt; see the notes after the results.", "values": {"band_gap_eV": 0.0}, "structure": {"cell": {"a": 11.984, "b": 3.579, "c": 6.051, "beta": 115.14}, "sites": [["Mn", "4i", 0.2707, 0, 0.3037], ["Rh", "2a", 0, 0, 0], ["S", "4i", 0.1117, 0, 0.4352], ["S", "4i", 0.3668, 0, 0.016]], "relaxed_in": "r²SCAN", "starting_structure": "a calculated one from the Alexandria database"}, "ground_state": {"method": "r²SCAN", "program": "dft", "energy_above_hull_meV_per_atom": 75, "band_gap_eV": 0.0, "magnetic_order": "antiferromagnetic"}, "notes_on_the_results": {"notes": ["The valence and conduction bands overlap, by at least 0.29 eV.", "The remaining notes are on the crystal's structure and ground state.", "Another structure of this formula, one built by analogy with a form of Ni₂RhS₄, in space group Imma, lies 45 meV per atom below the crystal."]}, "run_times": {"this_property": ["HSE06 single point with band energies (14 atoms, 100 k-points, bands at 10 k-points, spin-polarised): 99 s on 16 vCPUs (AMD EPYC).", "HSE06 single point with band energies (14 atoms, 100 k-points, bands at 10 k-points, spin-polarised): 69 s on 32 vCPUs (AMD EPYC).", "PBEsol+U single point, 2 runs (14 atoms, 16 k-points, spin-polarised): 11 to 12 s each on 4 vCPUs (AMD EPYC).", "PBEsol+U search for the lowest filling of the orbitals (14 atoms, 16 k-points, spin-polarised, light settings): 11 s on 4 vCPUs (AMD EPYC).", "Together these used 65 vCPU-minutes."]}}